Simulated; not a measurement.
{"formula": "Pd15Ga4Bi", "space_group": "P4/mmm", "property": "plasma frequency and Fermi velocity", "method": {"name": "r²SCAN", "program": "The DFT code and BoltzTraP2 26.3.1", "known_error": "In our tests on 28 metals, its plasma frequencies missed the measured ones by 13% in the median and were mostly too high, most of all in the magnets Fe and FeSn, at 1.7 and 2.6 times the measured."}, "notes": ["BoltzTraP2 interpolated the bands from 3125 irreducible k-points. The sums over the Fermi surface are at 300 K, without spin–orbit coupling. The plasma frequency is Drude's, unscreened. All electrons are taken to have one mean free path λ, which isn't calculated. Correlations that make electrons heavier are left out."], "structure": {"cell": {"a": 3.955, "c": 19.39}, "sites": [["Pd", "1a", 0, 0, 0], ["Pd", "2e", 0, 0.5, 0.5], ["Pd", "2g", 0, 0, 0.2073], ["Pd", "2g", 0, 0, 0.4028], ["Pd", "4i", 0, 0.5, 0.1103], ["Pd", "4i", 0, 0.5, 0.3055], ["Ga", "2h", 0.5, 0.5, 0.21], ["Ga", "2h", 0.5, 0.5, 0.4028], ["Bi", "1c", 0.5, 0.5, 0]], "relaxed_in": "r²SCAN", "starting_structure": "a calculated one from the Alexandria database"}, "values": {"plasma_frequency_eV": 3.08, "rms_fermi_velocity_1e5_m_per_s": 2.91, "resistivity_times_mean_free_path_1e-16_ohm_m2": 17.6, "lowest_plasma_frequency_eV": 2.37, "highest_plasma_frequency_eV": 3.38, "resistivity_times_mean_free_path_along_best_axis_1e-16_ohm_m2": 14.6, "resistivity_times_mean_free_path_along_worst_axis_1e-16_ohm_m2": 30.0}, "ground_state": {"method": "r²SCAN", "program": "dft", "energy_above_hull_meV_per_atom": 48, "magnetic_order": "none"}, "notes_on_the_results": {"notes": ["The plasma frequency is 3.38 eV in the ab plane and 2.37 along c, with a root mean square of 3.08. On their own k-mesh, these sums have 0.65 states per eV and atom at the Fermi level.", "The resistivity times λ is 14.6 × 10⁻¹⁶ Ω m² in the ab plane and 30.0 along c, with a harmonic mean of 17.6."]}, "run_times": {"this_property": ["r²SCAN single point with band energies, 18 runs (20 atoms, 144 k-points): from 13 s (bands at 44 k-points) to 98 s (bands at 320 k-points) on 16 vCPUs, summing to 18 min.", "BoltzTraP2, band interpolation and Boltzmann transport, 6 runs (20 atoms): from 4 s (16 bands, 44 irreducible k-points) to 73 s (16 bands, 3,125 irreducible k-points) on 4 vCPUs (AMD EPYC), summing to 1.9 min.", "Together these used 4.9 vCPU-hours."]}}